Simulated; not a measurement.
{"formula": "NaLi2AgS2", "space_group": "Ibam", "property": "relaxed structure and formation energy", "method": {"name": "r²SCAN", "program": "dft", "known_error": "On compounds other than oxides and halides in our tests, it missed measured formation enthalpies by 0.06 eV per atom and volumes by 1.6% on average. Its competing phases and elements may have used any of our builds. Put on one zero, their energies agreed within 0.13 meV per atom in nine of ten, but about one magnetic run in fifty ended in another state."}, "notes": ["A learned potential took the relaxation's first steps, and DFT finished it. No distortion of lower symmetry was looked for, except any that an order of spins or orbitals brings, so the crystal may be unstable against one.", "The hull is built from a list of measured and predicted phases of these elements, in the same method. Most of those were relaxed by a learned potential and then loosely by DFT, which in a few left the potential's cell as it was.", "In our tests the cohesive energies of 22 transition metals missed by 0.4 eV per atom on average, and a compound carries its elements' errors in proportion.", "The formation energy is relative to bcc Na, bcc Li, fcc Ag and orthorhombic S₈.", "Our list of phases has no other structure of this formula, so none was compared.", "r²SCAN puts Cu's and Ag's filled d levels too high, so such a compound's gap is typically 0.6 to 1.1 eV too narrow, and can close."], "values": {"formation_energy_eV_per_atom": -1.119, "energy_above_hull_meV_per_atom": 10, "cohesive_energy_eV_per_atom": 3.29, "band_gap_eV": 2.91, "gap_is_direct": false, "least_direct_gap_eV": 3.01, "density_g_per_cm3": 3.05, "volume_Å3_per_atom": 18.92, "magnetic_order": "none", "dimensions_of_bonding": 3, "is_polar": false, "nearest_neighbours_Å": {"Ag–S": 2.38, "Li–S": 2.47, "Na–S": 2.78}, "neighbours": {"Na": "4 S at 2.78 Å [NaS₄ tetrahedron, angles 99 to 119°]", "Li": "4 S (2 at 2.47 and 2 at 2.52 Å) [LiS₄ tetrahedron, angles 101 to 127°]", "Ag": "2 S at 2.38 Å (180° apart) and 2 Ag at 3.16 Å", "S": "1 Ag at 2.38 Å, 4 Li (2 at 2.47 and 2 at 2.52 Å) and 2 Na at 2.78 Å"}, "shortest_distances_of_other_pairs_Å": {"Li–Li": 2.97, "Na–Na": 3.16, "Na–Li": 3.17, "Li–Ag": 3.3, "Na–Ag": 3.36}, "lowest_mixture_of_other_formulas": [{"formula": "Li2S", "space_group": "Fm-3m", "share_of_atoms": 0.5, "formation_energy_eV_per_atom": -1.511, "structure_is_from": "the Materials Project"}, {"formula": "NaAgS", "space_group": "Fddd", "share_of_atoms": 0.5, "formation_energy_eV_per_atom": -0.748, "structure_is_from": "Alexandria"}], "energy_above_that_mixture_meV_per_atom": 10}, "structure": {"cell": {"a": 5.924, "b": 12.146, "c": 6.311}, "sites": [["Na", "4a", 0, 0, 0.25], ["Li", "8g", 0, 0.2611, 0.25], ["Ag", "4d", 0.5, 0, 0], ["S", "8j", 0.2373, 0.1484, 0]], "relaxed_in": "r²SCAN", "before_relaxation": {"source": "a calculated one, made by putting other elements into a structure from the Materials Project or the Crystallography Open Database and relaxing it with the learned potential PET-OMat", "space_group": "Ibam", "cell": {"a": 5.958, "b": 12.1, "c": 6.386}, "sites": [["Na", "4a", 0, 0, 0.25], ["Li", "8g", 0, 0.2618, 0.25], ["Ag", "4d", 0.5, 0, 0], ["S", "8j", 0.2385, 0.1497, 0]]}}, "notes_on_the_results": {"notes": ["Through its 4 S, Na shares edges with 2 Na and 2 Li, and corners with 12 Li. Through its 4 S, Li shares edges with 1 Na and 4 Li, and corners with 6 Na and 4 Li (Li–S–Li 121°). That count leaves out Ag.", "No moments survive from a start with parallel spins.", "The band gap is indirect, from the zone-boundary point k = (0, 1, 0) to a point near k = (0, 0.13, 0). The least direct gap lies at the zone-boundary point k = (0, 1, 0). Here k is in the reciprocal axes of the conventional cell."]}, "run_times": {"relaxation_and_ground_state": ["The learned potential PET-MAD, first guess at the structure, which DFT may not use (12 atoms): 9 s on 4 vCPUs (Intel Xeon).", "r²SCAN single point, 2 runs (12 atoms): 9 s (48 k-points, spin-polarised) and 10 s (200 k-points) on 4 vCPUs (Intel Xeon).", "r²SCAN relaxation (12 atoms, 48 k-points, 5 steps): 10 s on 4 vCPUs (Intel Xeon).", "r²SCAN single point with band energies, 3 runs (12 atoms, 48 k-points): from 6 s (bands at 17 k-points) to 14 s (bands at 76 k-points) on 4 vCPUs (Intel Xeon), summing to 28 s.", "Together these used 4.4 vCPU-minutes."]}}